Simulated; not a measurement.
{"formula": "Na3GaF6", "space_group": "P2_1/c", "property": "surface energy and band edges", "of": {"face": "(1 0 -1)", "termination": "F, with F at 0.63 Å beneath it as cut"}, "method": {"name": "r²SCAN on a slab, with HSE06 for the band edges that are marked so", "program": "dft", "known_error": "In our tests on ten faces, ionisation energies were on average 0.4 eV off in HSE06 and 0.8 in r²SCAN, and up to 1.1 and 1.7 too low (MgO), and seven faces' affinities 0.3 and 0.4 eV off on average, and up to 0.9 and 1.2; the surface energy is untested."}, "notes": ["The band edges are the crystal's own, and leave out the face's states in the gap.", "The cut isn't flat, but goes round some atoms.", "The cut breaks 27.0 Na–F (2.21 to 2.72 Å) bonds per nm², for the two new faces together.", "The slab is bare and stoichiometric. A learned potential (PET-OMat) chose its cut and starting positions, from which r²SCAN relaxed it, with its middle held. A reconstruction may have been missed.", "The remaining notes are on the crystal's structure and ground state.", "The gap of a halide in r²SCAN is typically 25 to 35% too narrow, by our tests."], "caution": "Some of these results are doubtful; see the notes after them.", "structure": {"cell": {"a": 5.418, "b": 5.68, "c": 9.478, "beta": 124.32}, "sites": [["Na", "2a", 0, 0, 0], ["Na", "4e", 0.2255, 0.0613, 0.7449], ["Ga", "2d", 0.5, 0, 0.5], ["F", "4e", 0.1636, 0.1774, 0.4479], ["F", "4e", 0.2608, 0.7232, 0.4281], ["F", "4e", 0.3928, 0.0547, 0.2745]], "relaxed_in": "r²SCAN", "starting_structure": "a calculated one from the Open Quantum Materials Database", "slab": {"atoms": 60, "thickness_A": 16.3, "surface_cell": {"a": 5.68, "b": 7.83, "gamma": 90.0}}}, "values": {"surface_energy_J_per_m2": 0.6, "ionisation_energy_eV": 8.87, "electron_affinity_eV": 1.72, "ionisation_energy_hse06_eV": 10.01, "electron_affinity_hse06_eV": 1.41, "gap_at_face_eV": 6.6, "filled_surface_states_above_valence_top_eV": 0.33, "empty_surface_states_below_conduction_bottom_eV": 0.22, "tensile_surface_stress_averaged_over_directions_N_per_m": 0.1, "outer_atoms_move_out_from_slab_middle_A": {"F": -0.21}}, "ground_state": {"method": "r²SCAN", "program": "dft", "energy_above_hull_meV_per_atom": 0, "magnetic_order": "none"}, "notes_on_the_results": {"notes": ["The gap is wider than any in our tests, so the band edges may be off by more than in those.", "The surface stress isn't converged with thickness: a thinner slab gives -0.2 N/m.", "Another cut of this face gives 0.7 J/m²."]}, "run_times": {"this_property": ["The learned potential PET-OMat, first guess at the structure, which DFT may not use (20 atoms): 12 s on 4 vCPUs (AMD EPYC).", "The learned potential PET-OMat, screening and relaxations of candidate slabs, 4 runs (at most 128 atoms): from 2.0 min (1 face) to 17 min (14 faces) on 16 vCPUs (AMD EPYC), summing to 24 min.", "r²SCAN relaxation in a fixed cell, 8 runs (9 k-points, cell with vacuum): from 19 s (40 atoms, 5 steps) to 59 s (60 atoms, 9 steps) on 16 vCPUs (AMD EPYC), summing to 4.1 min.", "r²SCAN single point, 8 runs (cell with vacuum): from 14 s to 28 s (both of those: 40 atoms, 12 k-points) on 16 vCPUs, summing to 2.8 min.", "r²SCAN single point, 7 runs: from 11 s (20 atoms, 60 k-points) to 36 s (40 atoms, 6 k-points, cell with vacuum) on 4 vCPUs, summing to 2.7 min.", "r²SCAN single point with band energies, 4 runs (60 atoms, cell with vacuum): from 48 s (16 k-points, bands at 28 k-points) to 1.7 min (12 k-points, bands at 29 k-points) on 16 vCPUs (AMD EPYC), summing to 4.2 min.", "r²SCAN single point with band energies, 2 runs (20 atoms, bands at 1 k-point): 8 s (24 k-points) and 8 s (36 k-points) on 4 vCPUs (AMD EPYC).", "HSE06 single point, 5 runs: from 14 s (20 atoms, 24 k-points) to 61 s (40 atoms, 6 k-points, cell with vacuum) on 16 vCPUs (AMD EPYC), summing to 4.0 min.", "Together these used 11 vCPU-hours.", "These runs were for 4 cuts of its faces together."]}}